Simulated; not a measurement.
{"formula": "Ba4LaMn3O12", "space_group": "R-3m", "property": "plasma frequency and Fermi velocity", "method": {"name": "r²SCAN+U (U = 1.7 eV on Mn)", "program": "The DFT code and BoltzTraP2 26.3.1", "known_error": "In our tests on 28 metals, its plasma frequencies missed the measured ones by 13% in the median and were mostly too high, most of all in the magnets Fe and FeSn, at 1.7 and 2.6 times the measured."}, "notes": ["BoltzTraP2 interpolated the bands from 213 irreducible k-points. The sums over the Fermi surface are at 300 K, without spin–orbit coupling. The plasma frequency is Drude's, unscreened. All electrons are taken to have one mean free path λ, which isn't calculated. Correlations that make electrons heavier are left out.", "These figures depend on the U, and this method can leave a real Mott insulator metallic.", "These are the figures of the magnetic order that is given, and can change much with that order.", "The remaining notes are on the crystal's structure and ground state.", "r²SCAN+U can choose the wrong magnetic order, or give one to a crystal that really has none."], "caution": "The crystal's structure or ground state is in some doubt; see the notes after the results.", "values": {"plasma_frequency_eV": 0.74, "rms_fermi_velocity_1e5_m_per_s": 0.78, "resistivity_times_mean_free_path_1e-16_ohm_m2": 79.3, "lowest_plasma_frequency_eV": 0.57, "highest_plasma_frequency_eV": 0.81, "resistivity_times_mean_free_path_along_best_axis_1e-16_ohm_m2": 67.9, "resistivity_times_mean_free_path_along_worst_axis_1e-16_ohm_m2": 119, "spin_polarisation_of_current_percent": 44}, "structure": {"cell": {"a": 5.828, "c": 29.748}, "sites": [["Ba", "6c", 0, 0, 0.131], ["Ba", "6c", 0, 0, 0.2737], ["La", "3a", 0, 0, 0], ["Mn", "3b", 0, 0, 0.5], ["Mn", "6c", 0, 0, 0.4137], ["O", "18h", 0.146, 0.854, 0.4598], ["O", "18h", 0.1553, 0.8447, 0.6166]], "relaxed_in": "r²SCAN+U (U = 1.7 eV on Mn)", "starting_structure": "a guess, made by putting other elements into another crystal's structure, and relaxing or resizing it with learned potentials"}, "ground_state": {"method": "r²SCAN+U", "program": "dft", "energy_above_hull_meV_per_atom": 45, "magnetic_order": "ferromagnetic", "kind_of_order_is_decided_in_this_method": false}, "notes_on_the_results": {"notes": ["The plasma frequency is 0.81 eV in the ab plane and 0.57 along c, with a root mean square of 0.74.", "The resistivity times λ is 67.9 × 10⁻¹⁶ Ω m² in the ab plane and 119 along c, with a harmonic mean of 79.3.", "The mean plasma frequency is 0.63 eV for the majority spin and 0.39 eV for the minority spin, which add in squares. In these sums the two spins have 0.42 and 0.07 states per eV and atom, with root-mean-square velocities of 0.72 and 1.10 × 10⁵ m/s. With one relaxation time, the current's spin polarisation is 44%, in favour of the majority spin.", "The remaining notes are on the crystal's structure and ground state.", "The magnetic order is undecided, since the lowest states are too close to rank with confidence.", "The ground state's Fermi level lies about 0.2 eV below a gap of about 2.7 eV, with 1 hole between them for every 20 atoms. A functional without exact exchange, or a high symmetry, can spread out a carrier that the real crystal traps.", "The crystal comes out as a metal with its U, which suits insulators: a U favours moments, and an order of charges or orbitals that would open a gap can be missed."]}, "run_times": {"this_property": ["r²SCAN+U single point with band energies, 5 runs (20 atoms, 392 k-points, spin-polarised): from 29 s (bands at 35 k-points) to 86 s (bands at 320 k-points) on 16 vCPUs (AMD EPYC), summing to 4.7 min.", "BoltzTraP2, band interpolation and Boltzmann transport, 3 runs (20 atoms, 18 bands): from 5 s (35 irreducible k-points) to 6 s (213 irreducible k-points) on 4 vCPUs (Intel Xeon), summing to 17 s.", "Together these used 77 vCPU-minutes."]}}